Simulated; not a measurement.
{"formula": "AgCuSbO4", "space_group": "Imma", "property": "band gap", "method": {"name": "HSE06, without phonons or spin–orbit coupling, but for the values that name the coupling", "program": "dft", "known_error": "In our tests on nine magnetic oxides of copper, HSE06's gap was always wider than the measured one, by 1.4 eV on average."}, "notes": ["The least direct gap is taken within one spin.", "HSE06's band edges were sought on its k-mesh, at points where the ground state's bands lie at or near their edges, and where its own levels pointed to a narrower gap. So a place that symmetry doesn't fix is usually taken from those bands, and is only rough.", "That is with the moments along c, and is only an estimate, since a magnet's band edges may be other states in the two methods.", "Coordinates of k are in the reciprocal axes of the conventional cell.", "The remaining notes are on the crystal's structure and ground state.", "r²SCAN binds monovalent Cu in oxides too weakly against divalent Cu and the metal, by about 0.1 eV for each Cu atom in our test against measurement. So it makes Cu₂O unstable against CuO and Cu, though the real one is stable.", "r²SCAN can choose the wrong magnetic order, or give one to a crystal that really has none."], "caution": "The crystal's structure or ground state is in some doubt; see the notes after the results.", "values": {"band_gap_eV": 1.81, "gap_type": "between opposite spins", "valence_top_at": "near k = (0, 0, 0.34)", "conduction_bottom_at": "Γ", "least_direct_gap_eV": 1.82, "least_direct_gap_at": "Γ", "band_gap_with_spin_orbit_eV": 1.77, "sizes_of_the_largest_moments_within_atomic_spheres_μB": {"Cu": 0.73, "O": 0.13}}, "structure": {"cell": {"a": 5.669, "b": 6.165, "c": 10.262}, "sites": [["Ag", "4e", 0, 0.25, 0.6768], ["Cu", "4c", 0.25, 0.25, 0.25], ["Sb", "4a", 0, 0, 0], ["O", "8h", 0, 0.0438, 0.1942], ["O", "8i", 0.2293, 0.25, 0.9907]], "relaxed_in": "r²SCAN", "starting_structure": "a calculated one from the Alexandria database"}, "ground_state": {"method": "r²SCAN", "program": "dft", "energy_above_hull_meV_per_atom": 59, "band_gap_eV": 0.71, "band_gap_with_spin_orbit_eV": 0.67, "magnetic_order": "ferromagnetic", "kind_of_order_is_decided_in_this_method": false}, "notes_on_the_results": {"notes": ["The valence top is in the minority spin, and the conduction bottom in the other.", "At their nearest, the two edges' k-points lie 0.21 Å⁻¹ apart.", "The gap with spin–orbit coupling is HSE06's, less the 0.04 eV that the coupling takes from the gap in r²SCAN on this structure.", "The remaining notes are on the crystal's structure and ground state.", "The magnetic order is undecided, since the lowest states are too close to rank with confidence.", "The gap depends on the order: in r²SCAN and on the same k-points, another state, with opposed spins and no net moment, has a gap that is 0.07 eV wider."]}, "run_times": {"this_property": ["HSE06 single point with band energies (14 atoms, 48 k-points, bands at 5 k-points, spin-polarised): 48 s on 16 vCPUs (AMD EPYC)."]}}